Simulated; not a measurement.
{"formula": "AgAu3S2", "space_group": "R-3m", "property": "refractive index and optical absorption", "method": {"name": "r²SCAN+rVV10 by independent particles, moved to HSE06's gap, without excitons, local fields, phonons or spin–orbit coupling", "program": "dft", "known_error": "In our tests on 54 crystals with direct gaps over 1.2 eV, it missed the refractive index measured below the gap by 3% on average, while Abbe numbers were about a quarter too high, and absorption near the edge was often only half the measured."}, "notes": ["The onsets share the error of HSE06's gap. In our tests on 80 compounds of Cu or Ag, HSE06 missed the measured gap by 0.35 eV on average, and was usually too narrow.", "Coordinates of k are in the reciprocal axes of the conventional cell.", "The remaining notes are on the crystal's structure and ground state.", "r²SCAN+rVV10 puts Cu's and Ag's filled d levels too high, so such a compound's gap is typically 0.6 to 1.1 eV too narrow, and can close.", "With spin–orbit coupling a gap in r²SCAN+rVV10 is usually too narrow, so it needn't be nearer the real one than the gap without."], "caution": "Some of these results are doubtful; see the notes after them.", "structure": {"cell": {"a": 6.432, "c": 11.387}, "sites": [["Ag", "3a", 0, 0, 0], ["Au", "9e", 0.5, 0, 0], ["S", "6c", 0, 0, 0.2143]], "relaxed_in": "r²SCAN+rVV10", "starting_structure": "a calculated one, made by putting other elements into a structure from the Materials Project or the Crystallography Open Database and relaxing it with the learned potential PET-OMat"}, "values": {"refractive_index_at_long_wavelengths": 2.82, "electronic_permittivity": 7.93, "refractive_index_at_589_nm": 3.18, "refractive_index_at_589_nm_by_polarisation": {"across c": 3.3, "along c": 2.92}, "birefringence_at_long_wavelengths": 0.236, "birefringence_at_589_nm": 0.383, "abbe_number": null, "onset_of_direct_absorption_at_1_per_μm_eV": 2.37, "onset_above_band_gap_eV": 0.02, "onset_of_direct_absorption_at_10_per_μm_eV": 2.72, "direct_absorption_at_589_nm_per_μm": 0, "efficiency_of_an_ideal_solar_cell_0.5_μm_thick_by_direct_absorption_percent": 14.8}, "ground_state": {"method": "r²SCAN+rVV10", "program": "dft", "energy_above_hull_meV_per_atom": 34, "magnetic_order": "none"}, "notes_on_the_results": {"notes": ["Every transition is moved up by 0.48 eV, which makes the least direct gap 2.37 eV, as in HSE06. That is also its band gap, to within 0.02 eV.", "The transition across r²SCAN+rVV10's least direct gap, at a point near k = (0, 0.06, 0.11), is allowed: its Kane energy 2|p|²/m is 2.31 eV, as a mean over polarisations (2.1 across c and 2.7 along c). Another strong transition lies only 0.09 eV higher, and isn't counted.", "Up to 9 eV, the mean ε₂, smoothed, has a peak of 13 at 4.5 eV.", "The mean index rises by 0.3788 from 656 to 486 nm, for an Abbe number of 5.8, which doesn't count, since the crystal absorbs at or near those wavelengths.", "Sunlight (AM1.5G) offers 8.1 mA/cm² above the band gap of 2.35 eV, of which a film 500 nm thick on a mirror, with no reflection at its front, absorbs 7.8. With only the radiative loss of a perfect absorber with that gap, a film's efficiency would be 14.8%.", "Spin–orbit coupling, which is left out, narrows the least direct gap by 0.39 eV, and may move the onsets by as much. The absorption at 589 nm could then be much stronger. A solar cell's efficiency could be far from this one.", "The remaining notes are on the crystal's structure and ground state.", "The crystal's relaxation moved far from the starting structure."]}, "run_times": {"this_property": ["HSE06 single point with band energies (6 atoms, 72 k-points, bands at 5 k-points): 17 s on 16 vCPUs (AMD EPYC).", "r²SCAN+rVV10 single point with independent-particle optics, 2 runs (6 atoms, 175 k-points): 11 s (1 k-point for the optics, 11 empty bands) and 5.2 min (26 empty bands) on 4 vCPUs (AMD EPYC).", "Together these used 26 vCPU-minutes."]}}